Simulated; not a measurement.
{"material": "amorphous Hf₃₅Zr₂₄Lu₂₂Al₁₉ oxide", "family": "amorphous high-κ oxides", "design": {"base": "Hf", "second": "Al", "second_percent": 19, "third": "Lu", "third_percent": 22, "fourth": "Zr", "fourth_percent": 24, "nitrogen": 0}, "nominal_atomic_percent": {"Al": 6.8, "Hf": 12.52, "Lu": 7.87, "O": 64.22, "Zr": 8.59}, "method": "One cell of this glass, which learned potentials quenched from the melt and DFT then relaxed. One cell's values scatter about the glass's. Springs kept the hot anions from pairing. So fast a quench leaves more disorder than a real glass has, and the composition may really crystallise or unmix. VASP then calculated the cells in r²SCAN+rVV10 at one k-point, without spin. A cell counts as relaxed if no force is over 0.15 eV/Å. A learned potential proposes how the ions follow a strain or a field, and directions in which it slides are pinned. That can leave one cell's modulus a fifth too high. The moduli are Voigt's averages, an upper bound. Neighbours are counted within 1.32 times the cation's usual distance to its three nearest anions, and their means are over the cations. The mean bond length averages each kind of bond's median. The formation energy is from the elements' crystals and molecules, whose runs had their own cutoff and k-meshes, with no correction. The electrons' responses are plain r²SCAN's. The spectrum is of independent electrons on a finer mesh, with the empty bands raised by HSE06's shift. Tauc's line is fitted where α is 30,000 to 200,000 per cm, and no gap is given where it ends well below the cells' lowest transitions. The index is at 633 nm, from ε∞ in a finite field, with that spectrum's dispersion.", "check_against_measurements": {"summary": "Against measurements on dense films and bulk glasses of oxides and oxynitrides, this method's mean error, and its root-mean-square error in a change, were: density 1% low and 5% (45 cases); Young's modulus 18% low and 21% (29 cases); index 1% high and 3% (34 cases); dielectric constant κ 3% low and 37% (76 cases); Tauc gap 13% low and 23% (31 cases, and 1 with no value). Over amorphous materials of all sorts, they were 1% high and 2% for 50 bond lengths, and 1% high and 13% for 53 coordination numbers. No formation energy or thermal conductivity was compared.", "properties": {"density": {"bar": "met", "least_change_taken_as_resolved": "12%"}, "Young's modulus": {"bar": "missed, with an error in a change of 21% (23% among films), against a bar of 11% and 64% for predicting no change", "least_change_taken_as_resolved": "26%"}, "refractive index": {"bar": "missed, with an error in a change of 4.1% among films, against a bar of 3.5% and 19% for predicting no change", "least_change_taken_as_resolved": "7%"}, "dielectric constant κ": {"bar": "missed, with an error in a change of 37% (45% among films), against a bar of 15% and 90% for predicting no change", "least_change_taken_as_resolved": "57%"}, "Tauc gap": {"bar": "missed, with an error in a change of 23%, against a bar of 9% and 39% for predicting no change", "least_change_taken_as_resolved": "26%"}, "mean bond length": {"bar": "missed, with an error in a change of 2.7% among films, against a bar of 2% and 22% for predicting no change", "least_change_taken_as_resolved": "4%"}, "mean coordination number": {"bar": "missed, with an error in a change of 13% (15% among films), against a bar of 10% and 69% for predicting no change", "least_change_taken_as_resolved": "17%"}}}, "atoms_in_the_cell": {"Al": 6, "Hf": 13, "Lu": 8, "O": 65, "Zr": 9}, "density_g_per_cm3": 7.946, "youngs_modulus_gpa": 136.517, "mean_coordination": 6.417, "mean_bond_length_angstrom": 2.132, "formation_energy_ev_per_atom": -3.635, "static_dielectric_constant": 20.676, "refractive_index": 2.085, "tauc_gap_ev": 5.138, "bulk_modulus_gpa": 124.76, "shear_modulus_gpa": 51.804, "electronic_dielectric_constant": 4.218, "hse06_gap_between_levels_at_gamma_ev": 5.045, "failures": [], "structure_from_the_learned_potential": {"cubic_cell_side_angstrom": 10.739, "positions_angstrom": {"Al": [[0.123, 4.676, 3.324], [7.522, 7.809, 4.519], [4.851, 8.675, 5.235], [3.332, 0.166, 6.714], [0.924, 9.182, 6.266], [6.892, 7.841, 7.459]], "Hf": [[2.326, 2.298, 3.942], [2.371, 5.048, 8.588], [2.424, 9.749, 3.656], [8.838, 10.737, 10.512], [1.187, 0.182, 0.81], [4.686, 3.317, 6.601], [0.278, 1.302, 8.439], [8.46, 5.751, 1.971], [8.871, 0.145, 6.175], [10.556, 4.333, 10.473], [6.056, 10.685, 7.863], [3.195, 4.606, 1.436], [6.593, 2.542, 0.397]], "Lu": [[3.406, 1.256, 9.444], [10.122, 8.587, 2.651], [7.49, 4.813, 5.478], [2.991, 8.159, 0.345], [2.985, 5.666, 4.792], [5.247, 7.113, 2.532], [10.025, 6.815, 5.504], [3.574, 7.978, 7.978]], "O": [[9.773, 2.9, 9.33], [4.322, 10.33, 3.143], [4.526, 1.503, 7.457], [4.981, 10.336, 5.879], [7.231, 3.837, 2.005], [8.939, 0.572, 8.432], [5.102, 8.521, 0.868], [7.097, 1.218, 6.516], [4.139, 10.078, 8.428], [0.355, 5.657, 8.872], [5.244, 4.696, 5.215], [5.256, 7.739, 6.668], [6.203, 8.827, 4.085], [6.784, 1.346, 9.264], [7.141, 6.305, 3.599], [2.66, 9.181, 6.446], [1.3, 3.421, 7.878], [8.264, 7.803, 1.727], [4.785, 2.097, 4.791], [0.03, 10.596, 6.664], [2.076, 0.821, 7.81], [4.936, 1.433, 0.191], [10.707, 7.946, 7.162], [4.159, 4.029, 8.462], [8.425, 0.677, 4.235], [3.689, 2.78, 2.506], [0.119, 10.508, 9.793], [3.682, 7.845, 4.179], [9.046, 4.425, 3.837], [10.099, 3.933, 1.712], [7.245, 3.842, 9.758], [3.137, 10.39, 0.324], [0.313, 2.841, 4.221], [1.659, 8.056, 9.437], [6.482, 6.221, 0.702], [7.755, 6.941, 6.086], [3.25, 6.586, 1.578], [4.968, 4.033, 0.464], [7.517, 9.46, 6.729], [1.861, 4.572, 10.628], [6.238, 1.382, 2.495], [6.94, 6.627, 8.823], [1.489, 1.798, 10.333], [2.711, 6.177, 6.978], [2.517, 0.588, 5.074], [9.067, 8.577, 4.505], [9.434, 4.918, 6.533], [9.463, 5.976, 0.084], [10.222, 6.413, 2.931], [7.081, 10.078, 0.58], [3.919, 6.444, 9.527], [10.014, 10.395, 1.429], [6.421, 8.988, 8.89], [0.786, 5.409, 5.006], [8.431, 1.749, 0.919], [0.858, 8.732, 4.546], [1.577, 8.992, 1.888], [2.751, 3.57, 5.57], [6.643, 3.773, 7.201], [9.673, 2.191, 6.729], [8.971, 8.659, 9.912], [7.168, 2.85, 4.389], [4.504, 5.194, 3.011], [1.636, 0.754, 2.714], [1.873, 4.471, 2.967]], "Zr": [[5.698, 5.244, 9.653], [5.14, 10.561, 1.322], [6.234, 0.712, 4.486], [10.54, 7.548, 9.162], [5.464, 3.485, 3.34], [0.244, 3.721, 6.172], [8.656, 2.524, 2.974], [7.124, 8.039, 10.644], [8.022, 2.594, 8.172]]}}, "structure_relaxed_by_dft": {"cubic_cell_side_angstrom": 10.627, "positions_angstrom": {"Al": [[0.073, 4.697, 3.294], [7.418, 7.879, 4.572], [4.766, 8.658, 5.134], [3.345, 0.19, 6.638], [1.069, 8.904, 6.279], [6.897, 7.737, 7.378]], "Hf": [[2.173, 2.232, 3.824], [2.244, 5.302, 8.567], [2.341, 9.599, 3.594], [8.605, 0.082, 10.329], [1.157, 0.1, 0.722], [4.378, 3.331, 6.566], [0.326, 1.089, 8.335], [8.302, 5.74, 1.961], [8.906, 0.005, 6.08], [10.311, 4.338, 10.289], [6.048, 0.025, 7.862], [3.156, 4.533, 1.363], [6.624, 2.559, 0.441]], "Lu": [[3.394, 1.529, 9.324], [9.924, 8.597, 2.578], [7.277, 4.822, 5.498], [2.95, 8.067, 0.308], [2.936, 5.629, 4.679], [5.214, 7.028, 2.488], [9.948, 6.857, 5.284], [3.911, 7.942, 7.941]], "O": [[9.707, 2.676, 9.247], [4.179, 10.183, 3.115], [4.657, 1.568, 7.427], [4.979, 10.265, 5.892], [7.135, 3.837, 2.09], [8.93, 0.402, 8.282], [5.046, 8.424, 0.842], [7.159, 1.229, 6.491], [4.041, 10.13, 8.369], [0.145, 5.638, 8.744], [5.076, 4.639, 5.186], [5.366, 7.572, 6.391], [6.168, 8.944, 4.038], [6.96, 1.346, 9.257], [7.034, 6.375, 3.654], [2.8, 9.035, 6.382], [1.241, 3.611, 7.826], [8.104, 7.833, 1.72], [4.714, 2.062, 4.805], [0.168, 10.313, 6.608], [2.136, 1.081, 7.577], [4.984, 1.42, 0.101], [0.003, 7.756, 7.114], [3.838, 3.881, 8.491], [8.413, 0.723, 4.184], [3.578, 2.693, 2.428], [0.413, 9.949, 9.525], [3.655, 7.752, 4.084], [8.928, 4.55, 3.942], [9.88, 4.056, 1.696], [7.43, 3.855, 9.757], [3.132, 10.309, 0.358], [0.143, 2.794, 4.037], [1.842, 7.516, 9.197], [6.49, 6.119, 0.761], [7.867, 6.891, 6.055], [3.19, 6.498, 1.546], [4.936, 3.965, 0.364], [7.444, 9.354, 6.72], [1.703, 4.542, 10.551], [6.104, 1.376, 2.503], [6.959, 6.516, 8.709], [1.362, 1.698, 10.163], [2.863, 6.106, 6.845], [2.465, 0.536, 4.985], [8.954, 8.731, 4.532], [8.984, 4.317, 6.791], [9.381, 6.107, 0.125], [10.104, 6.466, 2.949], [6.93, 10.009, 0.473], [4.08, 6.344, 9.42], [9.863, 10.278, 1.236], [6.057, 8.758, 8.709], [0.701, 5.303, 5.026], [8.39, 1.75, 1.069], [0.889, 8.446, 4.567], [1.477, 8.824, 1.812], [2.559, 3.449, 5.471], [6.298, 3.916, 7.406], [9.798, 1.93, 6.632], [8.729, 8.659, 9.67], [7.091, 2.845, 4.435], [4.445, 5.099, 2.948], [1.474, 0.668, 2.666], [1.812, 4.434, 2.923]], "Zr": [[5.704, 4.992, 9.301], [5.04, 10.48, 1.311], [6.237, 0.729, 4.503], [10.406, 7.597, 9.131], [5.371, 3.386, 3.327], [0.208, 3.626, 6.18], [8.665, 2.548, 3.069], [6.986, 7.902, 10.503], [8.089, 2.677, 7.94]]}}, "run_times": ["melt and quench on the learned potential PET-MAD-S 1.6 (with VASP's single points, to correct its pressure), 6 runs (98 to 103 atoms): 9,870 to 13,454 s each on 4 vCPUs (AMD EPYC).", "r²SCAN+rVV10 relaxation in VASP, 6 runs (98 to 103 atoms): 803 to 2,819 s each on 16 vCPUs (AMD EPYC, Intel Xeon).", "r²SCAN response to a field in VASP, 4 runs (98 to 101 atoms): 1,234 to 3,150 s each on 16 vCPUs (AMD EPYC, Intel Xeon).", "r²SCAN+rVV10 force constants in VASP, 4 runs (98 to 101 atoms): 800 to 1,783 s each on 16 vCPUs (AMD EPYC, Intel Xeon).", "r²SCAN+rVV10 elastic constants in VASP, 6 runs (98 to 103 atoms): 858 to 1,675 s each on 16 vCPUs (AMD EPYC, Intel Xeon).", "HSE06 levels in VASP, 4 runs (98 to 101 atoms): 183 to 473 s each on 16 vCPUs (AMD EPYC).", "r²SCAN optical spectrum in VASP, 4 runs (98 to 101 atoms): 494 to 1,454 s each on 16 vCPUs (AMD EPYC)."]}